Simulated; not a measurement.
{"formula": "Sr2IrPtAl4", "space_group": "Amm2", "property": "electric field gradients and quadrupole couplings", "method": {"name": "r²SCAN", "program": "dft", "known_error": "These runs use's own PAW data, which differ from the ground state's."}, "notes": ["The gradients are for atoms at rest. Vzz is the tensor's principal value of largest size. A coupling is the size of eQVzz/h, for the isotope's tabulated quadrupole moment Q (Stone, IAEA, INDC(NDS)-0833, 2021). A site's number counts its element's sites in the structure's order.", "Spin–orbit coupling is left out, which can move the gradients at and beside Ir and Pt. In our tests it moved some heavy elements' by next to nothing, and Bi's in Bi₂Se₃ by over half.", "We haven't compared a gradient at Pt with measurement, so the known error doesn't cover it."], "structure": {"cell": {"a": 7.336, "b": 4.227, "c": 11.506}, "sites": [["Sr", "2a", 0, 0, 0], ["Sr", "2b", 0.5, 0, 0.0972], ["Ir", "2a", 0, 0, 0.267], ["Pt", "2b", 0.5, 0, 0.829], ["Al", "4c", 0.1849, 0, 0.7323], ["Al", "4c", 0.3088, 0, 0.364]], "relaxed_in": "r²SCAN", "starting_structure": "a calculated one from the Open Quantum Materials Database"}, "values": {"sites": {"Sr1": {"Vzz_1e21_V_per_m2": -9.39, "asymmetry": 0.65, "isotope": "87Sr", "quadrupole_coupling_size_MHz": 69.2, "highest_NQR_line_MHz": 11.1}, "Sr2": {"Vzz_1e21_V_per_m2": -8.1, "asymmetry": 0.59, "isotope": "87Sr", "quadrupole_coupling_size_MHz": 59.7, "highest_NQR_line_MHz": 9.67}, "Ir": {"Vzz_1e21_V_per_m2": 23.3, "asymmetry": 0.1, "Vzz_axis": "along c", "isotope": "191Ir", "quadrupole_coupling_size_MHz": 460, "highest_NQR_line_MHz": 231}, "Pt": {"Vzz_1e21_V_per_m2": 21.9, "asymmetry": 0.35}, "Al1": {"Vzz_1e21_V_per_m2": 3.84, "asymmetry": 0.31, "isotope": "27Al", "quadrupole_coupling_size_MHz": 13.6, "highest_NQR_line_MHz": 4.01}, "Al2": {"Vzz_1e21_V_per_m2": 3.69, "asymmetry": 0.25, "isotope": "27Al", "quadrupole_coupling_size_MHz": 13.1, "highest_NQR_line_MHz": 3.88}}}, "ground_state": {"method": "r²SCAN", "program": "dft", "energy_above_hull_meV_per_atom": 0, "magnetic_order": "none"}, "notes_on_the_results": {"notes": ["By Löwdin's projections in the DFT code, Ir's d orbitals hold 8.25 electrons, and dxy + dx²−y² − (dxz + dyz)/2 − dz² is −0.09, with z along the axis of Vzz. These counts move charge from anions to cations, so they compare only between sites with like neighbours, and to about 0.03 electron. A positive imbalance makes Vzz more positive, but uneven p orbitals, which aren't counted, often outweigh it.", "The gradient at Pt is what is left of large parts that cancel.", "The gradient at Ir is less sure than the known error says.", "At Sr1, Sr2, Pt, Al1 and Al2, a coarser mesh of k-points may change the gradient by up to a quarter, or by 0.04 × 10²¹ V/m² where it is small."]}, "run_times": {"this_property": ["r²SCAN single point with electric field gradients (8 atoms, 2,240 k-points): 4.7 min on 4 vCPUs (Intel Xeon).", "r²SCAN single point with electric field gradients on a coarser k-mesh as a check (8 atoms, 1,120 k-points): 58 s on 4 vCPUs (Intel Xeon).", "r²SCAN single point (8 atoms, 540 k-points): 27 s on 4 vCPUs (AMD EPYC).", "Together these used 25 vCPU-minutes."]}}